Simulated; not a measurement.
{"formula": "CaScO(BO3)", "space_group": "Pnma", "property": "electronic permittivity and Born charges", "method": {"name": "HSE06 perturbation theory, with the ions held, on the structure from r²SCAN", "program": "dft", "known_error": "In our tests of HSE06 on 19 crystals without moments, the electronic permittivity was typically 2% from the measured one, and at worst 35% too low."}, "notes": ["The indices and the reflectance, at normal incidence, hold well below the gap and above the vibrations, and the polarisability is by Clausius and Mossotti's relation. A single permittivity is a mean over directions, and the single index and the reflectance follow from the mean electronic permittivity. The principal indices are listed lowest first, and the birefringence is their spread.", "Tensors have x along a and y in the plane of a and b, and a Born tensor is that of the atom at its site's listed position, with a row for each direction of the field. An element's sites are numbered in the structure's order.", "The structure's stability wasn't tested in HSE06.", "The remaining notes are on the crystal's structure and ground state.", "The gap in r²SCAN is typically 20 to 30% too narrow, by our tests."], "values": {"electronic_permittivity": 3.17, "refractive_index": 1.78, "principal_refractive_indices": [1.764, 1.783, 1.79], "birefringence": 0.026, "reflectance_below_the_gap": 0.079, "electronic_polarisability_Å3_per_formula_unit": 8.08, "electronic_permittivity_tensor": [[3.2, 0, 0], [0, 3.11, 0], [0, 0, 3.18]], "born_charges_e": [{"site": "Ca", "mean": 2.45, "tensor": [[2.62, 0, -0.14], [0, 2.23, 0], [-0.24, 0, 2.48]]}, {"site": "Sc", "mean": 3.59, "tensor": [[3.37, 0, 0.44], [0, 4.17, 0], [0.36, 0, 3.24]]}, {"site": "B", "mean": 2.13, "tensor": [[2.83, 0, 0.36], [0, 0.59, 0], [0.09, 0, 2.95]]}, {"site": "O1", "mean": -2.29, "tensor": [[-2.0, 0, -0.18], [0, -2.71, 0], [-0.05, 0, -2.16]]}, {"site": "O2", "mean": -1.93, "tensor": [[-2.68, 0, -0.04], [0, -1.36, 0], [0, 0, -1.76]]}, {"site": "O3", "mean": -1.93, "tensor": [[-2.0, 0, 0.05], [0, -1.25, 0], [0.1, 0, -2.54]]}, {"site": "O4", "mean": -2.02, "tensor": [[-2.15, 0, -0.76], [0, -1.68, 0], [-0.63, 0, -2.22]]}]}, "structure": {"cell": {"a": 10.273, "b": 3.349, "c": 9.386}, "sites": [["Ca", "4c", 0.089, 0.25, 0.1563], ["Sc", "4c", 0.1085, 0.25, 0.5733], ["B", "4c", 0.1967, 0.25, 0.8649], ["O", "4c", 0.0028, 0.25, 0.3839], ["O", "4c", 0.0636, 0.25, 0.8751], ["O", "4c", 0.2577, 0.25, 0.7339], ["O", "4c", 0.2682, 0.25, 0.9897]], "relaxed_in": "r²SCAN", "starting_structure": "a measured one from the Crystallography Open Database"}, "ground_state": {"method": "r²SCAN", "program": "dft", "energy_above_hull_meV_per_atom": 0, "magnetic_order": "none"}, "run_times": {"this_property": ["HSE06 single point (28 atoms, 12 k-points): 16 s on 16 vCPUs (AMD EPYC).", "HSE06 DFPT permittivity and Born charges with their ground state (28 atoms, 12 k-points): 6.4 min on 16 vCPUs (AMD EPYC).", "Together these used 1.8 vCPU-hours."]}}